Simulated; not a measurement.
{"series": "Exchange of hydroxide, oxide or water for H₂O₂, to give V(V) with 1 × peroxide, at a net charge of q", "what_changes": "the net charge q, by protons", "about": "These values are gathered from the members' own records, and the series may have further members that aren't given here. A pair of members is compared in the methods that have both. The methods disagree on it if two put it in opposite orders, each by more than any stated margin, and it's otherwise too close to tell if one is within that margin. Signs are counted likewise. A percentage is null where the mean size is within the margin. Agreement between methods doesn't show that they're right.", "quantities": [{"quantity": "log₁₀ K of exchange, with 12 outer waters", "methods_and_checks": ["Single points in def2-TZVPD and SMD water, with any CCSD(T) in a local approximation (DLPNO) and near its basis limit, on B3LYP-D4's structures and vibrations of the lowest forms that a learned potential proposed, at 25 °C. Any CCSD(T) has ωB97M-V's outer waters. All methods share their arrangements, which scatter by about 6 kJ/mol a solute, so small differences between members may be chance. We found too few measured constants of this sort to check it. As a rough guide, this is the check of our binding constants. Against 553 binding constants that were measured, or follow from measured constants, ωB97M-V's values with 12 outer waters were 2.5 powers of ten off on average (50% of their mean size), with a mean error of +1.8.", {"for": ["q = +1", "q = −1"], "about": "The local approximation can err more for a metal's oxo ions than for other species. On seven such reactions it was within 0.04 eV of canonical CCSD(T) for four, and off by 1.0, 2.2 and 2.3 powers of ten for the rest, the last being for HMnO₄'s pKa with no outer waters, which it puts at −2.0 against the canonical −4.3 (about 50% off)."}], "members": [{"member": "q = +1", "note": "[VO₂(H₂O)₄]⁺ + H₂O₂ ⇌ [VO(O₂)(H₂O)₄]⁺ + H₂O.", "ωB97M-V": 6.7, "PBE0-D3(BJ)": 6.6, "r²SCAN-D4": 8.3, "CCSD(T)": 5.6}, {"member": "q = 0", "note": "[VO(OH)₃] + H₂O₂ ⇌ [VO(O₂)(OH)(H₂O)₂]. Its record lists a doubt.", "ωB97M-V": 4.5, "PBE0-D3(BJ)": 2.5, "r²SCAN-D4": 5.3}, {"member": "q = −1", "note": "[VO₂(OH)₂]⁻ + H₂O₂ ⇌ [VO(O₂)(OH)₂]⁻ + H₂O. Its record lists a doubt.", "ωB97M-V": 4.1, "PBE0-D3(BJ)": 4.8, "r²SCAN-D4": 5.2, "CCSD(T)": 3.8}], "agreement": {"margin": 0.5, "all methods": {"on_each_member's_sign": {"agree": 3, "disagree": 0}, "on_each_pair's_order": {"agree": 2, "disagree": 0}}, "PBE0-D3(BJ) against ωB97M-V": {"on_each_member's_sign": {"agree": 3, "disagree": 0}, "on_each_pair's_order": {"agree": 2, "disagree": 0}, "mean_difference": -0.467, "mean_absolute_difference_as_percent_of_the_mean_size": 18.3, "mean_absolute_difference_in_changes_between_members_as_percent_of_their_mean_size": 103.8}, "r²SCAN-D4 against ωB97M-V": {"on_each_member's_sign": {"agree": 3, "disagree": 0}, "on_each_pair's_order": {"agree": 2, "disagree": 0}, "mean_difference": 1.17, "mean_absolute_difference_as_percent_of_the_mean_size": 22.9, "mean_absolute_difference_in_changes_between_members_as_percent_of_their_mean_size": 30.8}, "CCSD(T) against ωB97M-V": {"on_each_member's_sign": {"agree": 2, "disagree": 0}, "on_each_pair's_order": {"disagree": 0}, "mean_difference": -0.7, "mean_absolute_difference_as_percent_of_the_mean_size": 13.0, "mean_absolute_difference_in_changes_between_members_as_percent_of_their_mean_size": 30.8}}}, {"quantity": "log₁₀ K of exchange, with no outer waters", "methods_and_checks": ["Single points in def2-TZVPD and SMD water, with any CCSD(T) in a local approximation (DLPNO) and near its basis limit, on B3LYP-D4's structures and vibrations of the lowest forms that a learned potential proposed, at 25 °C. Each species' form was chosen by ωB97M-V, allowing for outer waters, and so needn't be its lowest without them, or in another method. We found too few measured constants of this sort to check it. As a rough guide, this is the check of our binding constants. Against 553 binding constants that were measured, or follow from measured constants, ωB97M-V's values with no outer waters were 9.3 powers of ten off on average (185% of their mean size), with a mean error of +9.3.", "The local approximation can err more for a metal's oxo ions than for other species. On seven such reactions it was within 0.04 eV of canonical CCSD(T) for four, and off by 1.0, 2.2 and 2.3 powers of ten for the rest, the last being for HMnO₄'s pKa with no outer waters, which it puts at −2.0 against the canonical −4.3 (about 50% off)."], "members": [{"member": "q = +1", "note": "[VO₂(H₂O)₄]⁺ + H₂O₂ ⇌ [VO(O₂)(H₂O)₄]⁺ + H₂O.", "ωB97M-V": 6.5, "PBE0-D3(BJ)": 6.7, "r²SCAN-D4": 9.1, "LC-ωPBE-D3(BJ)": 6.1, "CCSD(T)": 5.4}, {"member": "q = 0", "note": "[VO(OH)₃] + H₂O₂ + H₂O ⇌ [VO(O₂)(OH)(H₂O)₃]. Its record lists a doubt.", "ωB97M-V": -4.7, "PBE0-D3(BJ)": -6.3, "r²SCAN-D4": -1.8, "LC-ωPBE-D3(BJ)": -6.4}, {"member": "q = −1", "note": "[VO₂(OH)₂]⁻ + H₂O₂ ⇌ [VO(O₂)(OH)₂]⁻ + H₂O. Its record lists a doubt.", "ωB97M-V": 4.3, "PBE0-D3(BJ)": 4.7, "r²SCAN-D4": 6.9, "LC-ωPBE-D3(BJ)": 4.2, "CCSD(T)": 4.0}]}, {"quantity": "the product's shortest bond from the centre to that ligand, in Å", "methods_and_checks": ["B3LYP-D4 in C-PCM water, with no outer waters. Each species' form was chosen by ωB97M-V, allowing for outer waters, and so needn't be its lowest without them, or in another method."], "members": [{"member": "q = +1", "note": "In [VO(O₂)(H₂O)₄]⁺.", "B3LYP-D4": 1.846}, {"member": "q = 0", "note": "In [VO(O₂)(OH)(H₂O)₃].", "B3LYP-D4": 1.876}, {"member": "q = −1", "note": "In [VO(O₂)(OH)₂]⁻.", "B3LYP-D4": 1.858}]}]}